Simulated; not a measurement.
{"formula": "Ba3SrTa2O9", "space_group": "P-3m1", "property": "lattice thermal conductivity", "of": {"temperature_K": 300}, "method": {"name": "harmonic phonons by finite displacements in r²SCAN", "program": "Our DFT code for the forces and phonopy 4.13 for the interpolation, with our own scripts for the force constants and sums", "known_error": "In our tests of r²SCAN, 11 of 136 crystals with a measured structure had an imaginary mode, and in 7 crystals whose lowest mode was at 20i to 73i cm⁻¹, VASP's lay within 9 cm⁻¹ of it."}, "notes": ["The values leave out spin–orbit coupling.", "The remaining notes are on the crystal's structure and ground state.", "In a wide-gap oxide of Ti, V, Nb, Ta, Mo or W, the gap in r²SCAN is typically 0 to 15% below the measured edge of absorption, by our tests.", "With spin–orbit coupling a gap in r²SCAN is usually too narrow, so it needn't be nearer the real one than the gap without."], "caution": "Some of these results are doubtful; see the notes after them.", "structure": {"cell": {"a": 5.962, "c": 7.571}, "sites": [["Ba", "1a", 0, 0, 0], ["Ba", "2d", "1/3", "2/3", 0.3108], ["Sr", "1b", 0, 0, 0.5], ["Ta", "2d", "1/3", "2/3", 0.8354], ["O", "3e", 0.5, 0, 0], ["O", "6i", 0.1781, 0.8219, 0.7001]], "relaxed_in": "r²SCAN", "starting_structure": "a calculated one from the Materials Project"}, "values": {"conductivity_W_per_m_K": null}, "ground_state": {"method": "r²SCAN", "program": "our DFT code", "energy_above_hull_meV_per_atom": 0, "magnetic_order": "none"}, "notes_on_the_results": {"notes": ["No conductivity was calculated, since the Boltzmann equation needs every phonon to be real.", "There are imaginary modes at 4 of the 4 wavevectors that were calculated. The lowest calculated mode is 106i cm⁻¹ at A. It has 100% of its kinetic energy on O, and moves the atoms mostly perpendicular to c. O moves furthest. So the crystal would distort at 0 K, unless zero-point motion prevents it. Heat can make such a structure stable, which harmonic phonons can't show."]}, "run_times": {"this_property": ["Our DFT code, r²SCAN single point, 17 runs (15 atoms, 4×4×4 k-mesh): 10 to 25 s each on 4 vCPUs (AMD EPYC), summing to 6.0 min.", "Our DFT code, r²SCAN single point, 36 runs (30 atoms, 32 k-points): 12 to 34 s each on 16 vCPUs, summing to 10 min.", "Our DFT code, r²SCAN DFPT permittivity and Born charges with their ground state (15 atoms, 48 k-points, further k-points of its own for the field's response): 11 s on 16 vCPUs (AMD EPYC).", "phonopy, phonon spectrum and thermal properties from given force constants (15 atoms): 4 s on 4 vCPUs (AMD EPYC).", "phonopy, phonon density of states from given force constants (15 atoms): 3 s on 4 vCPUs (AMD EPYC).", "Together these used 3.1 vCPU-hours."]}}